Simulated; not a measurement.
{"formula": "VOTe", "space_group": "Pmmn", "property": "magnetic ordering temperature, exchange couplings and magnons", "method": {"name": "r²SCAN linear response, with a classical Monte Carlo", "program": "The DFT code and UppASD 6.0.2"}, "notes": ["These values belong to the calculated collinear order, which may well not be the real one, and another order would have others.", "The spins are turned slightly, with all the electrons free to relax, and the energy is mapped on E = −Σ J e·e over pairs of unit vectors, so a positive J favours parallel spins.", "The model leaves out anisotropy, which can hold a collinear order against a small gain.", "The Curie–Weiss temperature is much rougher than an ordering temperature, and can have the wrong sign where couplings compete.", "A coupling's neighbours are the number of such pairs that an atom of its first site has, on average.", "The values leave out spin–orbit coupling.", "The remaining notes are on the crystal's structure and ground state.", "Without a U, r²SCAN+rVV10 can turn an insulating oxide or halide with moments into a metal.", "r²SCAN+rVV10 can give a metal moments that are too large, or that the real one lacks, and can choose the wrong order."], "caution": "Some of these results are doubtful; see the notes after them.", "structure": {"origin_choice": 2, "cell": {"a": 3.228, "b": 3.567, "c": 9.137}, "sites": [["V", "2a", 0.25, 0.25, 0.1135], ["O", "2b", 0.25, 0.75, 0.0086], ["Te", "2a", 0.25, 0.25, 0.6878]], "relaxed_in": "r²SCAN+rVV10", "starting_structure": "a calculated one from the Alexandria database"}, "values": {"curie_temperature_K": null, "mean_field_temperature_K": null, "curie_weiss_temperature_K": 201, "model_keeps_the_order": false, "magnon_bandwidth_meV": null, "mean_spins_with_what_they_induce_μB": {"V": 1.54}, "chief_couplings": [{"pair": "V–V", "distance_Å": 3.18, "neighbours": 4, "J_meV": 5.2}, {"pair": "V–V", "distance_Å": 3.23, "neighbours": 2, "J_meV": 40.4}, {"pair": "V–V", "distance_Å": 3.57, "neighbours": 2, "J_meV": -8.3}, {"pair": "V–V", "distance_Å": 6.46, "neighbours": 2, "J_meV": -12.7}, {"pair": "V–V", "distance_Å": 7.13, "neighbours": 2, "J_meV": -2.3}, {"pair": "V–V", "distance_Å": 7.83, "neighbours": 4, "J_meV": -2.8}, {"pair": "V–V", "distance_Å": 9.01, "neighbours": 4, "J_meV": 0.9}]}, "ground_state": {"method": "r²SCAN+rVV10", "program": "dft", "energy_above_hull_meV_per_atom": 167, "magnetic_order": "ferromagnetic", "kind_of_order_is_decided_in_this_method": false}, "notes_on_the_results": {"notes": ["An oxide or a halide without a gap is often a false metal, whose couplings can be far from the real crystal's.", "In this calculation it is a metal. The moment on Te (0.18 μB) counts as induced, and not as a spin. Induced moments are by Hirshfeld's partitioning.", "All of one atom's couplings add up to: V +52.0 meV. The model fades them out between 12 and 24 Å, and each sum is of the faded ones, though the chief couplings are given whole.", "Cooled in UppASD, the model ends in a spiral or canted state, 23 meV per spin below this order. That gain is 46.8% of the cooled state's energy. In that state the V–V pairs at 3.57 Å that are parallel in this order have a mean cosine of 0.00, and the V–V pairs at 7.83 Å that are parallel in this order have a mean cosine of −0.87.", "In a classical Monte Carlo (UppASD) the cooled state orders at 181 K, against 374 K in mean field. Since that state isn't the collinear order that was calculated, neither of its temperatures is given as a value. Couplings from small turns may not hold so far from the calculated order, so they suggest only that turning some spins would lower it. In one direction its order has next to no stiffness, since its layers or chains are hardly coupled or since couplings cancel, and a lone layer or chain of such spins never quite orders. So the Monte Carlo's figure is only an estimate: the temperature at which the order spreads across the finite sample that was simulated, or across one of its layers. Whether and where the real crystal orders would depend on its anisotropy and on quantum fluctuations, which are left out.", "The response is on a k-mesh of 448 points, with a smearing of 0.1 eV.", "A metal's distant couplings converge slowly. In our test on 142 metals of up to 16 atoms, by the force theorem, a k-mesh 1.5 times as fine, with the couplings faded out by 36 Å, changed the mean-field temperature by a median 1%. It changed those stiffnesses and magnon speeds that we would give as values by a median 3%, and one in ten by over 14%, and it reversed the order's stability against small turns in 9 of the metals.", "The remaining notes are on the crystal's structure and ground state.", "The crystal's relaxation began in space group P4/nmm with 6 atoms in the primitive cell, and didn't keep that symmetry.", "The magnetic order is undecided, since the lowest states are too close to rank with confidence."]}, "run_times": {"this_property": ["r²SCAN single point (12 atoms, 72 k-points, spin-polarised, light settings): 13 s on 4 vCPUs (AMD EPYC).", "r²SCAN single point with exchange couplings (12 atoms, 448 k-points, spin-polarised): 22 min on 16 vCPUs (Intel Xeon).", "UppASD, classical Heisenberg Monte Carlo temperature scan with the model's ground state (4 spins and 2,220 couplings per cell, supercells of some thousands of spins): 17 min on 4 vCPUs (AMD EPYC).", "Together these used 7.0 vCPU-hours."]}}